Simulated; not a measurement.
{"formula": "RbAgMnCl5", "space_group": "C2/c", "property": "relaxed structure and formation energy", "method": {"name": "r²SCAN+U+rVV10 (U = 1.7 eV on Mn)", "program": "dft", "known_error": "On oxides and halides with a U in our tests, it missed measured formation enthalpies by 0.03 eV per atom and volumes by 2% on average. Its competing phases and elements may have used any of our builds. Put on one zero, their energies agreed within 0.13 meV per atom in nine of ten, but about one magnetic run in fifty ended in another state."}, "notes": ["A learned potential took the relaxation's first steps, and DFT finished it. No distortion of lower symmetry was looked for, except any that an order of spins or orbitals brings, so the crystal may be unstable against one.", "The hull is built from a list of measured and predicted phases of these elements, in the same method. Most of those were relaxed by a learned potential and then loosely by DFT, which in a few left the potential's cell as it was.", "The energies of the metals with a U, and of O₂, F₂ and Cl₂, each have a shift that is fitted to measured formation enthalpies.", "A label such as Cl1 counts that element's sites, in the structure's order.", "The formation energy is relative to bcc Rb, fcc Ag, Mn's fitted energy and Cl₂'s fitted energy.", "Our list of phases has no other structure of this formula, so none was compared.", "In our tests on five chlorides and bromides, the gap in r²SCAN with a U was up to 1.5 eV too narrow.", "r²SCAN+U+rVV10 can choose the wrong magnetic order, or give one to a crystal that really has none."], "caution": "Some of these results are doubtful; see the notes after them.", "structure": {"cell": {"a": 9.016, "b": 11.623, "c": 9.026, "beta": 110.5}, "sites": [["Rb", "4e", 0, 0.3571, 0.25], ["Ag", "4a", 0, 0, 0], ["Mn", "4e", 0, 0.7, 0.25], ["Cl", "4e", 0, 0.0709, 0.25], ["Cl", "8f", 0.1228, 0.1907, 0.6022], ["Cl", "8f", 0.1778, 0.4125, 0.95]], "relaxed_in": "r²SCAN+U+rVV10 (U = 1.7 eV on Mn)", "before_relaxation": {"source": "a calculated one from the Alexandria database", "space_group": "C2/c", "cell": {"a": 8.514, "b": 13.272, "c": 9.143, "beta": 110.48}, "sites": [["Rb", "4e", 0, 0.3346, 0.25], ["Ag", "4a", 0, 0, 0], ["Mn", "4e", 0, 0.6686, 0.25], ["Cl", "4e", 0, 0.0729, 0.25], ["Cl", "8f", 0.0749, 0.2216, 0.5998], ["Cl", "8f", 0.1524, 0.439, 0.9334]]}}, "values": {"formation_energy_eV_per_atom": -1.348, "energy_above_hull_meV_per_atom": 77, "band_gap_eV": 0.33, "gap_is_direct": true, "least_direct_gap_eV": 0.33, "density_g_per_cm3": 3.19, "volume_Å3_per_atom": 27.68, "magnetic_order": "antiferromagnetic", "kind_of_order_is_decided_in_this_method": true, "net_moment_μB_per_formula_unit": 0.0, "dimensions_of_bonding": 3, "is_polar": false, "nearest_neighbours_Å": {"Mn–Cl": 2.35, "Ag–Cl": 2.4, "Rb–Cl": 3.24}, "neighbours": {"Rb": "9 Cl at 3.24 to 3.65 Å", "Ag": "6 Cl (2 at 2.40, 2 at 2.50 and 2 at 2.96 Å) [AgCl₆ octahedron, uneven bonds, angles 84 to 96°]", "Mn": "4 Cl (2 at 2.35 and 2 at 2.38 Å) [MnCl₄ tetrahedron, angles 101 to 115°]", "Cl1": "2 Ag at 2.40 Å (140° apart) and 1 Rb at 3.33 Å", "Cl2": "1 Mn at 2.38 Å, 1 Ag at 2.50 Å (Mn–Cl–Ag 117°) and 2 Rb at 3.24 and 3.55 Å", "Cl3": "1 Mn at 2.35 Å, 1 Ag at 2.96 Å and 2 Rb at 3.31 and 3.65 Å"}, "shortest_distances_of_other_pairs_Å": {"Rb–Mn": 3.98}, "lowest_mixture_of_other_formulas": [{"formula": "RbAgCl3", "space_group": "Pm-3m", "share_of_atoms": 0.625, "formation_energy_eV_per_atom": -1.298, "structure_is_from": "the Materials Project"}, {"formula": "MnCl2", "space_group": "R-3m", "share_of_atoms": 0.375, "formation_energy_eV_per_atom": -1.635, "structure_is_from": "the Materials Project"}], "energy_above_that_mixture_meV_per_atom": 77}, "notes_on_the_results": {"notes": ["The crystal's relaxation moved far from the starting structure.", "Through its 6 Cl, Ag shares corners with 2 Ag (Ag–Cl–Ag 140°) and 4 Mn. Through its 4 Cl, Mn shares corners with 4 Ag. That count leaves out Rb.", "Occupations of the d shells' natural orbitals, out of 1 for each spin, with U = 1.7 eV on Mn: Mn, majority 1.00 × 2, 0.99 × 2, 0.97 and minority 0.08 × 2, 0.07, 0.04, 0.03.", "The electrons with a U may settle in several states, and this is the lowest that a search found in this cell.", "The band gap is direct, at a point near k = (0.16, 0.17, −0.51). The valence bands are as high at the zone-boundary point k = (0, 0, 0.5), to within 0.01 eV. Here k is in the reciprocal axes of the conventional cell."]}, "run_times": {"relaxation_and_ground_state": ["The learned potential PET-OMat, first guess at the structure, which DFT may not use (16 atoms): 10 s on 4 vCPUs (AMD EPYC).", "r²SCAN+U+rVV10 single point, 25 runs (spin-polarised): from 9 s (16 atoms, 48 k-points, light settings) to 2.5 min (16 atoms, 100 k-points) on 16 vCPUs (Intel Xeon), summing to 13 min.", "r²SCAN+U+rVV10 search for the lowest filling of the orbitals, 2 runs (16 atoms, 9 k-points, spin-polarised, light settings): 88 s to 2.3 min each on 4 vCPUs (Intel Xeon).", "r²SCAN+U+rVV10 relaxation, 2 runs (16 atoms, 100 k-points, spin-polarised): 42 s (2 steps) and 2.9 min (19 steps) on 16 vCPUs (Intel Xeon).", "r²SCAN+U+rVV10 single point with band energies, 3 runs (16 atoms, 100 k-points, spin-polarised): from 41 s (bands at 45 k-points) to 1.7 min (bands at 198 k-points) on 16 vCPUs, summing to 3.7 min.", "Together these used 5.7 vCPU-hours."]}}